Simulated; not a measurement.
{"formula": "K2TlAgF6", "space_group": "P2_1/c", "property": "orbital make-up of the electronic states", "method": {"name": "r²SCAN, with Löwdin's projections of the states", "program": "our DFT code", "known_error": "In our tests on 61 crystals, our DFT code and VASP agreed within 0.05 eV on a centre and 1 point on a share nine times in ten, but another choice of orbitals often changes a share by 10 to 60% of itself, and typically moves a centre by 0.1 eV, or by 0.3 for an early metal's d and 0.7 for a metal's p."}, "notes": ["Our DFT code projects the states on free atoms' orbitals, made orthogonal by Löwdin's method, and our own script averages over energy, so counts and shares are approximate.", "A shell's centre is the mean energy of the middle 80% of its filled states, over all its element's atoms, and its marks are the means around their 10% and 90% points. Its count includes its share of the bonds, so a formally empty shell has one too.", "What a shell has below the lowest energy that is counted, as in the 2s bands of N, O and F, is left out, so its count can be short.", "Energies are from the valence-band top, and states are counted down to −12 eV, or −17 for K 3p and Tl 6s. A shell may have gaps between its marks, so its centre is a mean and needn't be a level. Weight in a distant band can pull a mark far out, and the centre too.", "The shares of the highest filled and the lowest empty state are means over any states that are degenerate with them. Those within 0.3 eV can differ, since a flatter band nearby can outweigh that state.", "These states are calculated without spin–orbit coupling, which would split Tl 6p.", "The remaining notes are on the crystal's structure and ground state.", "r²SCAN puts Cu's and Ag's filled d levels too high, so such a compound's gap is typically 1 to 2 eV too narrow, and can close."], "caution": "Some of these results are doubtful; see the notes after them.", "values": {"filled_shells": {"K 3p": {"electrons_per_atom": 6.0, "centre_eV": -11.96, "lower_mark_eV": -12.0, "upper_mark_eV": -11.9}, "Tl 6s": {"electrons_per_atom": 0.7, "centre_eV": -6.73, "lower_mark_eV": -6.8, "upper_mark_eV": -3.9}, "Tl 6p": {"electrons_per_atom": 0.5, "centre_eV": -4.56, "lower_mark_eV": -5.9, "upper_mark_eV": -3.1}, "Ag 4d": {"electrons_per_atom": 9.9, "centre_eV": -0.93, "lower_mark_eV": -2.8, "upper_mark_eV": -0.2}, "F 2p": {"electrons_per_atom": 5.7, "centre_eV": -3.59, "lower_mark_eV": -5.2, "upper_mark_eV": -2.8}}, "shares_within_0.3_eV_of_the_valence_band_top_percent": {"Ag 4d": 77, "F 2p": 20, "Tl 6p": 1, "the rest": 2}, "shares_within_0.3_eV_of_the_conduction_band_bottom_percent": {"Tl 6s": 32, "F 2p": 18, "the rest": 49}, "shares_of_the_highest_filled_state_percent": {"Ag 4d": 73, "F 2p": 25, "the rest": 2}, "shares_of_the_lowest_empty_state_percent": {"Tl 6s": 30, "F 2p": 16, "the rest": 54}}, "structure": {"cell": {"a": 6.149, "b": 6.4, "c": 10.584, "beta": 124.52}, "sites": [["K", "4e", 0.2699, 0.0556, 0.752], ["Tl", "2a", 0, 0, 0], ["Ag", "2d", 0.5, 0, 0.5], ["F", "4e", 0.1376, 0.0418, 0.2386], ["F", "4e", 0.2447, 0.7218, 0.0576], ["F", "4e", 0.3317, 0.1911, 0.0465]], "relaxed_in": "r²SCAN", "starting_structure": "a calculated one from the Alexandria database"}, "ground_state": {"method": "r²SCAN", "program": "our DFT code", "energy_above_hull_meV_per_atom": 24, "magnetic_order": "none"}, "notes_on_the_results": {"notes": ["The highest energy at which K 3p holds most of the states is −11.85 eV, and the next band begins 1.15 eV above that.", "The rest of the states lies in shells that aren't named, such as most elements' outer s, or in no orbital, as between the atoms. At the conduction-band bottom it is so large that the named shells are a poor description. Most metals' empty p shells aren't projected on, so their neighbours' counts and shares take in part of that weight.", "The remaining notes are on the crystal's structure and ground state.", "Learned potentials relaxed some other structures of this formula and put them higher, and DFT didn't calculate them, so one may still be lower."]}, "run_times": {"this_property": ["Our DFT code, r²SCAN single point with density of states (20 atoms, 48 k-points, 567-point k-mesh for the density of states): 22 s on 16 vCPUs (AMD EPYC)."]}}